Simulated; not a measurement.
{"formula": "GaAl3Sb4", "space_group": "P-43m", "property": "vacancy", "of": {"defect": "Al vacancy", "charge": 0}, "method": {"name": "r²SCAN+rVV10 supercell, relaxed in a fixed cell", "program": "dft", "known_error": "In 25 pure metals the vacancy's energy was 0.3 eV from the measured one on average and up to 1.1 eV off, and five vacancies other than O's in compounds with a gap were 0.2 to 1.1 eV too low; no alloy or metallic compound was checked, and of magnetic compounds only two oxides, whose O vacancies were 0.3 and 0.9 eV too high."}, "notes": ["It is in a supercell of 64 atoms that repeats every 12.3 Å.", "In the compound the chemical potential of Al is at most its element's, and wherever it is lower, the vacancy costs less by as much.", "Only the neutral defect was calculated, though in a crystal with a gap a charged one may cost less.", "The values leave out spin–orbit coupling.", "The remaining notes are on the crystal's structure and ground state.", "Without spin–orbit coupling, a narrow gap in r²SCAN+rVV10 of a compound of Sb, Te, Hg or Tl can be too wide as well as too narrow.", "With spin–orbit coupling a gap in r²SCAN+rVV10 is usually too narrow, so it needn't be nearer the real one than the gap without."], "caution": "Some of these results are doubtful; see the notes after them.", "values": {"formation_energy_with_its_atom_put_in_its_element_eV": 2.98, "the_same_with_no_atom_moved_eV": 3.33, "element_as": "fcc Al (space group Fm-3m)", "change_of_net_moment_muB": null}, "structure": {"cell": {"a": 6.146}, "sites": [["Ga", "1a", 0, 0, 0], ["Al", "3c", 0, 0.5, 0.5], ["Sb", "4e", 0.2494, 0.2494, 0.2494]], "relaxed_in": "r²SCAN+rVV10", "starting_structure": "an ordered model of a disordered alloy, made by putting other elements into a structure from the Materials Project or the Crystallography Open Database and relaxing it with the learned potential PET-OMat"}, "ground_state": {"method": "r²SCAN+rVV10", "program": "dft", "energy_above_hull_meV_per_atom": 2, "magnetic_order": "none"}, "notes_on_the_results": {"notes": ["The energy with no atom moved is rough, since it adds the gain by relaxing as found on the relaxation's coarser k-points.", "Relaxing moves the nearest atoms: 4 Sb by 0.28 Å inwards.", "It has no moment in this cell, where both spins share an odd number of electrons equally, though a lone vacancy would have at least one unpaired. The crystal's gap in r²SCAN+rVV10 is 0.77 eV, and the vacancy leaves 3.0 empty states about 0.1 eV above the valence band.", "The final run's finer k-points raised the vacancy's energy by 0.12 eV, which is included. A learned potential (PET-OMat) gave DFT its first guess, and found no other low minimum by pushing the atoms around this vacancy. Two further starting structures for DFT had a new bond between two of the vacancy's anions. Those gave no clearly lower form."]}, "run_times": {"this_property": ["The learned potential PET-OMat, relaxations of a supercell with a vacancy (63 atoms, 1 defect position): 24 s on 16 vCPUs (Intel Xeon).", "r²SCAN+rVV10 relaxation in a fixed cell, 4 runs (2×2×2 k-mesh): from 45 s (63 atoms, 5 steps) to 1.7 min (63 atoms, 7 steps) on 16 vCPUs (AMD EPYC), summing to 4.2 min.", "r²SCAN+rVV10 single point, 8 runs (63 atoms): from 28 s (2×2×2 k-mesh) to 1.9 min (2×2×2 k-mesh, spin-polarised) on 16 vCPUs (AMD EPYC), summing to 9.7 min.", "r²SCAN+rVV10 single point, 2 runs (8 atoms): 8 s (4×4×4 k-mesh) and 10 s (6×6×6 k-mesh) on 4 vCPUs (AMD EPYC).", "Together these used 3.9 vCPU-hours.", "Its runs, timed or not, include those on the perfect crystal, but not any shared ones behind its element's energy."]}}